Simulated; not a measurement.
{"formula": "NbIr2Zn", "space_group": "I4/mmm", "property": "Bader charges", "method": {"name": "r²SCAN, with Bader's analysis of the density", "program": "our DFT code", "known_error": "In our tests on over 100 crystals, our DFT code's and VASP's mean charges of an element differed by 0.01 e in the median, and by about 0.3 e at most, in perchlorates, where our DFT code's match a calculation with all the electrons."}, "notes": ["A Bader charge is not an oxidation state: in a salt it's usually smaller, and in an alloy it also counts how the atoms share the space.", "Our own script averages the atoms' charges, and gives any maximum of the density on a bond between two like atoms of a non-metal or metalloid to those atoms.", "Electrons between the atoms, as in an electride, count as an atom's unless the density has a maximum there.", "The values leave out spin–orbit coupling."], "values": {"mean_charges_e": {"Nb": 1.59, "Ir": -1.0, "Zn": 0.41}, "mean_basin_volumes_Å3": {"Nb": 11.7, "Ir": 18.6, "Zn": 10.6}}, "structure": {"cell": {"a": 4.071, "c": 7.169}, "sites": [["Nb", "2a", 0, 0, 0], ["Ir", "4d", 0, 0.5, 0.25], ["Zn", "2b", 0, 0, 0.5]], "relaxed_in": "r²SCAN", "starting_structure": "a calculated one from the Alexandria database"}, "ground_state": {"method": "r²SCAN", "program": "our DFT code", "energy_above_hull_meV_per_atom": 0, "magnetic_order": "none"}, "run_times": {"this_property": ["Our DFT code, r²SCAN single point with Bader charges (4 atoms, 3,456 k-points): 22 s on 4 vCPUs (AMD EPYC)."]}}